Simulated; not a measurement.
{"formula": "CaWO4", "space_group": "I4_1/a", "property": "the phonon spectrum, its stability, and the vibrational entropy and zero-point energy", "method": {"name": "harmonic phonons, starting from the crystal as relaxed in r²SCAN", "program": "dft", "settings": {"functional": "r2SCAN"}, "run_in": "r²SCAN", "as_run": ["Harmonic phonons with r²SCAN, by frozen waves at 4 distinct wavevectors, interpolated by phonopy from a superlattice that is at least 10 Å across. The LO–TO splitting is from Born charges and ε∞ found by perturbation theory with r²SCAN."], "by_quantity": ["standard entropy: r²SCAN, harmonic, at 298 K", "heat capacity: r²SCAN, harmonic, at constant volume, at 298 K", "highest phonon at Γ without LO–TO splitting: r²SCAN, harmonic"], "in_general": "Force constants come from frozen waves, after relaxing the crystal again if the functional is another, and the LO–TO splitting from Born charges. Anharmonicity is left out, so a structure that heat keeps stable can have imaginary modes. Soft modes depend strongly on the cell, and therefore on the functional. Nine in ten simple crystals' entropies lie within 6% of measured ones (76 tests; CRC Handbook; Robie and Hemingway, 1995). The DFT code gives the forces and Born charges. Our own scripts find the force constants and frequencies at the calculated wavevectors. phonopy interpolates between them, and the scripts sum over its modes."}, "notes": ["Harmonic phonons with r²SCAN, by frozen waves at 4 distinct wavevectors, interpolated by phonopy from a superlattice that is at least 10 Å across. The LO–TO splitting is from Born charges and ε∞ found by perturbation theory with r²SCAN.", "Dispersion: every mode's frequency in cm⁻¹ along three lines from Γ, in the reciprocal axes of the conventional cell, up to the wave that doubles the primitive cell. A point with * is interpolated. At ζ = 0 the modes have the field of a long wave along that line."], "structure": {"origin_choice": 2, "cell": {"a": 5.241, "c": 11.345}, "sites": [["Ca", "4a", 0, 0.25, 0.125], ["W", "4b", 0, 0.25, 0.625], ["O", "16f", 0.1539, 0.0086, 0.7109]], "relaxed_in": "r²SCAN", "starting_structure": "a measured one from the Crystallography Open Database"}, "values": {"has_no_imaginary_phonon_by_r²SCAN": true, "lowest_optical_phonon_at_Γ_(negative_if_imaginary)_by_r²SCAN_in_cm⁻¹": 85, "highest_phonon_at_Γ_without_the_LO_shift_by_r²SCAN_in_cm⁻¹": 925, "lowest_phonon_among_the_waves_that_double_the_cell_(negative_if_imaginary)_by_r²SCAN_in_cm⁻¹": 55, "most_imaginary_phonon_(negative_or_0_if_there_is_none)_by_r²SCAN_in_cm⁻¹": 0, "top_of_the_phonon_spectrum_by_r²SCAN_in_cm⁻¹": 931, "mean_phonon_frequency_by_r²SCAN_in_cm⁻¹": 375, "ratio_of_the_lowest_phonon_gap's_upper_edge_to_its_lower_(1_if_there_is_no_gap)_by_r²SCAN": 1.18, "zero-point_energy_by_r²SCAN_in_meV_per_atom": 69.8, "vibrational_entropy_at_298_K_by_r²SCAN_in_J/(K·mol_of_atoms)": 21.0, "harmonic_heat_capacity_at_298_K_by_r²SCAN_in_J/(K·mol_of_atoms)": 18.7}, "notes_on_the_results": {"notes": ["Stability: no mode is imaginary at the wavevectors that were calculated, and the interpolation finds none between them, though it can miss a weak instability to a uniform strain.", "At Γ the optical modes are at 85, 119 (×2), 145 (×2), 176, 195 (×2), 201 (×2), 216, 223, 240, 270, 278 (×2), 307 (×2), 333, 333, 403, 406 (×2), 436, 442, 785, 793 (×2), 799 (×2), 840, 920 and 925 cm⁻¹. That is without the field of a longitudinal wave, which raises no mode above the highest. The whole spectrum's top is 931 cm⁻¹.", "On the zone's boundary, where a wave doubles the cell, the lowest mode at each point is 55 cm⁻¹ at q = (0, 0, 1), 55 cm⁻¹ at q = (1/2, 0, 1/2) and 77 cm⁻¹ at q = (1/2, 1/2, 0). The softest has 74% of its kinetic energy on W and 18% on O, and moves the atoms mostly perpendicular to c. W moves furthest. Here q is in the reciprocal axes of the conventional cell.", "Branches, with each element's share of their kinetic energy: 6 from 0 to 122 cm⁻¹ (76% W, 19% O); 22 from 144 to 451 cm⁻¹ (71% O, 26% Ca); 6 from 779 to 903 cm⁻¹ (89% O, 11% W); 2 from 919 to 931 cm⁻¹ (100% O). The widest gap between them spans 328 cm⁻¹. The lowest gap runs from 122 to 144 cm⁻¹, and the frequency of its upper edge is 1.18 times that of its lower edge.", "The mean frequency is 375 cm⁻¹. By element it is 205 for Ca, 191 for W and 464 for O. At 298 K the root-mean-square displacement along one axis, averaged over all directions, is 0.085 Å for Ca, 0.077 Å for W and 0.097 Å for O.", "The zero-point energy is 69.8 meV per atom, and the vibrational free energy, with it, is 39 meV per atom at 298 K, −52 at 600 K and −226 at 1000 K. At 298 K the entropy is 21.0 and the heat capacity at constant volume 18.7 J/(K·mol of atoms), which is 75% of 3R. These leave out anharmonicity and thermal expansion.", "Along (ζ, 0, 0), ζ = 0: 0 (×3), 85, 119 (×2), 145, 151, 176, 195 (×2), 201, 216, 223, 240, 250, 270, 278 (×2), 307, 333, 333, 363, 403, 406 (×2), 436, 442, 785, 793, 799 (×2), 840, 903, 920, 925; ζ = 1/2*: 55, 67, 91, 105, 111, 117, 147, 157, 187, 189, 197, 203, 207, 211, 225, 249, 251, 260, 312, 324, 325, 369, 370, 392, 401, 407, 420, 426, 782, 789, 795, 810, 830, 895, 920, 929; ζ = 1: 55 (×2), 78 (×2), 88 (×2), 158 (×2), 181 (×2), 203 (×2), 207 (×2), 220 (×2), 227 (×2), 346 (×2), 349 (×2), 376 (×2), 406 (×2), 433 (×2), 781 (×2), 813 (×2), 867 (×2), 924 (×2).", "Along (ζ, ζ, 0), ζ = 0: as above; ζ = 1/4*: 51, 53, 84, 100, 110, 117, 155, 165, 176, 190, 191, 192, 227 (×2), 236, 250, 253, 283, 295, 307, 312, 352, 387, 388, 394, 406, 418, 436, 788, 797, 799, 808, 823, 891, 920, 929; ζ = 1/2: 77 (×2), 99 (×2), 106 (×2), 163 (×2), 189 (×2), 195 (×2), 210 (×2), 228 (×2), 273 (×2), 313 (×2), 346 (×2), 385 (×2), 393 (×2), 419 (×2), 790 (×2), 807 (×2), 850 (×2), 927 (×2).", "Along (0, 0, ζ), ζ = 0: 0 (×3), 85, 119 (×2), 145 (×2), 178, 195 (×2), 201 (×2), 216, 223, 270, 278 (×2), 307 (×2), 322, 333, 333, 403, 406 (×2), 442, 451, 793 (×2), 799 (×2), 840, 894, 920, 925; ζ = 1/2*: 34 (×2), 56, 84, 104 (×2), 152 (×2), 175, 186 (×2), 210 (×2), 221, 222, 240 (×2), 251, 329, 335 (×2), 345, 351, 392, 406 (×2), 437, 444, 785 (×2), 808 (×2), 848, 886, 922, 925; ζ = 1: 55 (×2), 78 (×2), 88 (×2), 158 (×2), 181 (×2), 203 (×2), 207 (×2), 220 (×2), 227 (×2), 346 (×2), 349 (×2), 376 (×2), 406 (×2), 433 (×2), 781 (×2), 813 (×2), 867 (×2), 924 (×2)."]}, "run_times": {"this_calculation": ["r²SCAN single point, 43 runs: from 11 s (12 atoms, 72 k-points) to 95 s (24 atoms, 36 k-points) on 4 vCPUs (Intel Xeon), summing to 34 min.", "r²SCAN DFPT permittivity and Born charges with their ground state (12 atoms, 75 k-points): 33 s on 16 vCPUs (Intel Xeon).", "phonopy, phonon spectrum and thermal properties from given force constants (12 atoms): 5 s on 4 vCPUs (AMD EPYC).", "phonopy, phonon dispersion from given force constants (12 atoms): 1 s on 4 vCPUs (AMD EPYC).", "Together these used 2.4 vCPU-hours."]}}